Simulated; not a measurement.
{"formula": "KCu2NbS4", "space_group": "Ama2", "property": "phonon spectrum", "method": {"name": "harmonic phonons by finite displacements in r²SCAN", "program": "The DFT code for the forces and phonopy 4.13 for the interpolation, with our own scripts for the force constants and sums", "known_error": "In our tests of r²SCAN on insulators without moments, the highest optical frequency at Γ, without any longitudinal shift, was typically 1.3% from the measured one (91 crystals) and the entropy at 298 K 1.2% (62), with nine in ten within about 6 and 4%, but one soft polar mode was 30% too low."}, "notes": ["The force constants are from frozen waves at 6 distinct wavevectors, on a superlattice that is at least 11 Å across.", "The LO–TO splitting is from Born charges and ε∞ found by perturbation theory with r²SCAN.", "The optical frequencies at Γ are without the shift of the longitudinal modes.", "The sums over the modes are given whether or not the crystal survives to each temperature, and leave out anharmonicity and thermal expansion.", "An instability between the calculated wavevectors could be missed, as could a weak one to a uniform strain.", "The Debye temperature is that of a Debye spectrum with the same mean frequency, and can lie far from the usual one, which rests on the sound waves.", "The dispersion's lines are in the reciprocal axes of the conventional cell, and run from Γ up to the wave that doubles the primitive cell. A point with * is interpolated, which is least sure for the lowest branches, and can make a real mode imaginary. At ζ = 0 the longitudinal modes have their shift for that direction.", "Wavevectors q are in the reciprocal axes of the conventional cell. After ≡ comes the shortest equivalent one.", "The remaining notes are on the crystal's structure and ground state.", "r²SCAN puts Cu's and Ag's filled d levels too high, so such a compound's gap is typically 0.6 to 1.1 eV too narrow, and can close."], "structure": {"cell": {"a": 7.448, "b": 18.413, "c": 5.502}, "sites": [["K", "4b", 0.25, 0.1787, 0], ["Cu", "4a", 0, 0, 0.272], ["Cu", "4b", 0.25, 0.3957, 0.2525], ["Nb", "4b", 0.25, 0.3887, 0.7524], ["S", "4b", 0.25, 0.2917, 0.4938], ["S", "4b", 0.25, 0.494, 0.5174], ["S", "8c", -0.0007, 0.1053, 0.4992]], "relaxed_in": "r²SCAN", "starting_structure": "a calculated one from the Materials Project"}, "values": {"has_imaginary_modes": false, "highest_frequency_cm-1": 459, "optical_frequencies_at_gamma_cm-1": [41, 51, 54, 57, 58, 60, 63, 73, 81, 87, 91, 93, 95, 95, 108, 126, 132, 149, 150, 176, 188, 196, 197, 198, 199, 217, 218, 225, 226, 238, 248, 259, 259, 267, 272, 283, 285, 408, 410, 424, 424, 430, 431, 445, 445], "highest_longitudinal_frequency_at_gamma_cm-1": 459, "frequencies_at_zone_boundary_cm-1": {"q = (0, 0, 1) ≡ (0, 1, 0)": [17, 17, 33, 40, 44, 45, 56, 59, 63, 67, 80, 80, 91, 94, 94, 96, 97, 108, 128, 132, 149, 150, 176, 187, 196, 198, 198, 199, 218, 220, 224, 227, 238, 248, 259, 259, 267, 272, 283, 286, 408, 410, 425, 427, 429, 433, 445, 455], "q = (1/2, 0, 1) ≡ (1/2, 1, 0)": [25, 25, 40, 40, 56, 56, 62, 62, 74, 74, 80, 80, 87, 87, 92, 92, 104, 104, 132, 132, 150, 150, 181, 181, 196, 196, 201, 201, 217, 217, 225, 225, 246, 246, 263, 263, 268, 268, 280, 280, 408, 408, 421, 421, 434, 434, 448, 448], "q = (1/2, 0, 0)": [31, 31, 40, 40, 57, 57, 64, 64, 67, 67, 78, 78, 88, 88, 91, 91, 102, 102, 132, 132, 150, 150, 182, 182, 196, 196, 201, 201, 217, 217, 224, 224, 246, 246, 263, 263, 268, 268, 280, 280, 408, 408, 421, 421, 438, 438, 446, 446], "q = (1/2, 1/2, 1/2)": [34, 39, 51, 51, 59, 63, 65, 69, 70, 72, 76, 76, 86, 87, 98, 98, 118, 119, 146, 146, 159, 159, 166, 166, 187, 187, 201, 201, 218, 219, 223, 223, 244, 245, 264, 264, 275, 275, 278, 278, 409, 409, 424, 424, 434, 436, 449, 451], "q = (0, 1/2, 1/2)": [36, 43, 47, 51, 51, 54, 59, 63, 66, 69, 73, 79, 82, 88, 100, 102, 118, 129, 129, 151, 156, 166, 166, 167, 180, 191, 198, 200, 218, 220, 223, 225, 237, 246, 259, 262, 274, 278, 283, 284, 409, 410, 424, 429, 429, 434, 452, 453]}, "dispersion_cm-1": {"(ζ, 0, 0)": {"ζ = 0": [0, 0, 0, 48, 51, 57, 58, 60, 63, 73, 74, 81, 87, 91, 93, 95, 95, 108, 126, 132, 149, 150, 176, 188, 196, 197, 198, 199, 217, 218, 225, 226, 238, 248, 259, 259, 267, 272, 283, 285, 408, 410, 424, 424, 431, 443, 445, 445], "ζ = 1/4*": [17, 19, 33, 52, 53, 56, 57, 59, 67, 70, 74, 83, 88, 89, 90, 94, 98, 106, 129, 132, 149, 150, 178, 186, 196, 197, 200, 200, 217, 218, 225, 225, 241, 247, 260, 262, 266, 272, 280, 283, 408, 409, 422, 423, 434, 441, 445, 445], "ζ = 1/2": [31, 31, 40, 40, 57, 57, 64, 64, 67, 67, 78, 78, 88, 88, 91, 91, 102, 102, 132, 132, 150, 150, 182, 182, 196, 196, 201, 201, 217, 217, 224, 224, 246, 246, 263, 263, 268, 268, 280, 280, 408, 408, 421, 421, 438, 438, 446, 446]}, "(0, ζ, 0)": {"ζ = 0": [0, 0, 0, 41, 51, 54, 57, 58, 60, 63, 73, 87, 91, 93, 95, 95, 102, 108, 126, 133, 149, 150, 176, 188, 196, 197, 198, 199, 217, 219, 225, 226, 238, 248, 259, 259, 267, 272, 283, 285, 408, 410, 424, 428, 430, 431, 445, 455], "ζ = 1/2*": [11, 12, 27, 37, 47, 50, 55, 59, 63, 65, 76, 85, 91, 94, 94, 95, 99, 108, 127, 133, 149, 150, 176, 188, 196, 197, 198, 199, 218, 219, 225, 226, 238, 248, 259, 259, 267, 272, 283, 285, 408, 410, 425, 428, 429, 432, 445, 455], "ζ = 1": [17, 17, 33, 40, 44, 45, 56, 59, 63, 67, 80, 80, 91, 94, 94, 96, 97, 108, 128, 132, 149, 150, 176, 187, 196, 198, 198, 199, 218, 220, 224, 227, 238, 248, 259, 259, 267, 272, 283, 286, 408, 410, 425, 427, 429, 433, 445, 455]}, "(0, 0, ζ)": {"ζ = 0": [0, 0, 0, 41, 51, 54, 58, 60, 63, 69, 74, 81, 88, 91, 93, 95, 95, 109, 126, 132, 149, 150, 176, 188, 196, 197, 198, 199, 218, 218, 226, 226, 238, 248, 259, 260, 267, 272, 283, 285, 409, 410, 424, 430, 430, 431, 445, 459], "ζ = 1/2*": [36, 42, 48, 51, 51, 54, 58, 63, 64, 70, 73, 78, 83, 88, 100, 102, 118, 129, 129, 151, 156, 166, 166, 167, 180, 191, 198, 200, 219, 219, 224, 224, 237, 246, 259, 262, 274, 278, 283, 284, 409, 410, 424, 429, 429, 434, 452, 453], "ζ = 1": [17, 17, 33, 40, 44, 45, 56, 59, 63, 67, 80, 80, 91, 94, 94, 96, 97, 108, 128, 132, 149, 150, 176, 187, 196, 198, 198, 199, 218, 220, 224, 227, 238, 248, 259, 259, 267, 272, 283, 286, 408, 410, 425, 427, 429, 433, 445, 455]}}, "density_of_states": {"bin_width_cm-1": 25, "percent_of_modes": [1, 7, 14, 13, 3, 5, 4, 10, 10, 5, 7, 5, 0, 0, 0, 0, 7, 8, 2]}, "mean_frequency_cm-1": 196, "mean_frequency_by_element_cm-1": {"K": 65, "Cu": 135, "Nb": 232, "S": 251}, "debye_temperature_of_the_mean_frequency_K": 377, "widest_gap_cm-1": 122, "branch_groups": [{"branches": 28, "range_cm-1": [0, 201], "kinetic_energy_percent": {"Cu": 37, "S": 29, "K": 21, "Nb": 13}}, {"branches": 4, "range_cm-1": [217, 227], "kinetic_energy_percent": {"S": 74, "Cu": 18}}, {"branches": 2, "range_cm-1": [237, 248], "kinetic_energy_percent": {"S": 80, "Cu": 20}}, {"branches": 6, "range_cm-1": [259, 286], "kinetic_energy_percent": {"S": 90}}, {"branches": 2, "range_cm-1": [408, 410], "kinetic_energy_percent": {"S": 89}}, {"branches": 6, "range_cm-1": [421, 459], "kinetic_energy_percent": {"S": 69, "Nb": 29}}], "zero_point_energy_meV_per_atom": 36.5, "vibrational_free_energy_meV_per_atom": {"50 K": 36, "100 K": 31, "200 K": 11, "298 K": -19, "600 K": -153, "1000 K": -390}, "vibrational_entropy_J_per_K_mol_atoms": {"50 K": 5.2, "100 K": 12.9, "200 K": 25.1, "298 K": 33.7, "600 K": 50.3, "1000 K": 62.8}, "isochoric_heat_capacity_J_per_K_mol_atoms": {"50 K": 7.9, "100 K": 14.4, "200 K": 20.5, "298 K": 22.6, "600 K": 24.3, "1000 K": 24.7}, "isochoric_specific_heat_at_298_K_J_per_g_K": 0.467, "mean_on_site_force_constant_N_per_m": {"K": 10, "Cu": 87, "Nb": 417, "S": 147}, "rms_displacement_along_one_axis_at_298_K_Å": {"K": 0.234, "Cu": 0.144, "Nb": 0.116, "S": 0.147}, "rms_displacement_along_one_axis_at_0_K_Å": {"K": 0.084, "Cu": 0.053, "Nb": 0.038, "S": 0.058}, "rms_displacement_by_axis_at_298_K_Å": {"K": {"a": 0.264, "b": 0.204, "c": 0.228}, "Cu": {"a": 0.143, "b": 0.166, "c": 0.121}, "Nb": {"a": 0.119, "b": 0.132, "c": 0.094}, "S": {"a": 0.159, "b": 0.157, "c": 0.122}}}, "ground_state": {"method": "r²SCAN", "program": "dft", "energy_above_hull_meV_per_atom": 0, "magnetic_order": "none"}, "notes_on_the_results": {"notes": ["The zone's boundary is listed only where a wave doubles the cell. The softest mode there has 39% of its kinetic energy on S, 29% on Cu and 27% on Nb, and moves the atoms mostly along a. S moves furthest."]}, "run_times": {"this_property": ["r²SCAN single point (16 atoms, 96 k-points): 37 s on 4 vCPUs (AMD EPYC).", "r²SCAN single point, 122 runs: from 13 s (16 atoms, 96 k-points) to 48 s (32 atoms, 48 k-points) on 16 vCPUs (AMD EPYC), summing to 61 min.", "r²SCAN DFPT permittivity and Born charges with their ground state (16 atoms, 48 k-points, further k-points of its own for the field's response): 52 s on 4 vCPUs (AMD EPYC 9R45).", "phonopy, phonon spectrum and thermal properties from given force constants (16 atoms): 8 s on 4 vCPUs (Intel Xeon).", "phonopy, phonon density of states from given force constants (16 atoms): 3 s on 4 vCPUs (Intel Xeon).", "phonopy, phonon dispersion from given force constants (16 atoms): 2 s on 4 vCPUs (Intel Xeon).", "Together these used 17 vCPU-hours."]}}